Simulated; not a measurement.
{"material": "amorphous SiO₂/largely crystalline HfO₂ with an oxide layer of 75% Ge and 25% Ca", "family": "dipole layers between amorphous silica and largely crystalline hafnia", "design": {"dopant": "Ge", "codopant": "Ca", "share": 25}, "added_cations_1e14_per_cm2": {"Ca": 1.81, "Ge": 5.44}, "method": "Learned potentials made this structure. NEP89 quenched the two films, and PET-MAD relaxed them, and then, with every mass set to 25 u, melted the middle of the stack at 5000 K, held it at 3200 K for 4.5 ps, cooled it to 1400 K in 9 ps and then to 100 K, and relaxed it. r²SCAN at 500 eV (PAW, Γ point, dipole correction) then relaxed it for up to 12 steps, towards 0.12 eV/Å. Atoms tagged 0 stayed where the potentials put them, and those tagged 2 moved as one body. The undoped stacks' and crystalline oxides' values were calculated beforehand in the DFT code, with the same PAW files. A threshold shift is the vacuum step of a blank, which is the same stack with a layer of HfO₂, less this stack's.", "check_against_measurements": "This method missed its check: for six elements, differences between mean shifts were 0.32 V off, where 0.25 was allowed and predicting no change gives 0.44. That supports a large change's direction, and not its size. The other quantities are unchecked. No measured shift was compared for Ca. No measured shift was compared for Ge.", "limits": "There is no silicon channel, gate metal or fixed charge, and the layer was put at the interface by hand. The potentials have no explicit long-range electrostatics. PET-MAD's energies favour large dipoles more than r²SCAN's do, so it probably exaggerates differences between layers. The slab's free faces can set its gap. The melt's height is fixed by an assumed volume for each oxide, which the added thickness mostly repeats.", "note": "This is one small glass. Its step scatters from glass to glass by 0.6 to 1.2 V, depending on the layer, so only the mean of many is a prediction. A state's shares are as the DFT code divides it among the atoms, and another division would give other shares.", "zero_of_the_shifts": "The blank only adds HfO₂ to HfO₂, which should shift nothing, yet its vacuum step lies 0.26 ± 0.05 V from that of the stack with no layer, for an unknown cause. So the zero of these shifts is unsure by about that much, and those from the blank were mostly more negative than the measured ones. This layer's mean shift is negative from the blank and positive from the stack with no layer, so the calculation doesn't show which way it moves a threshold.", "threshold_shift_of_all_cells_V": {"mean": -0.26, "standard_error": 0.087, "cells": 128, "mean_from_the_stack_with_no_layer": 0.005}, "r2SCAN": {"vacuum_step_hafnia_less_silica_eV": -2.111, "slab_gap_eV": 3.493, "highest_filled_state_shares": {"Si": 0.01, "O": 0.95, "Hf": 0.0, "Ge": 0.02, "Ca": 0.02}, "lowest_empty_state_shares": {"Si": 0.0, "O": 0.39, "Hf": 0.6, "Ge": 0.01, "Ca": 0.0}, "threshold_shift_V": 0.484, "largest_force_left_eV_per_angstrom": 0.052, "dopants": {"Ca": {"effective_coordination_number": 3.92, "oxygen_bond_angstrom": 2.267, "share_of_its_oxygens_on_Si": 0.44, "share_of_its_oxygens_on_Hf": 0.56}, "Ge": {"effective_coordination_number": 4.08, "oxygen_bond_angstrom": 1.767, "share_of_its_oxygens_on_Si": 0.32, "share_of_its_oxygens_on_Hf": 0.5}}, "Si_O_Si_bridges": 43, "oxygens_on_one_Si": 10, "O_O_bonds": 0}, "structure_from_the_learned_potentials": {"cell_angstrom": [10.5, 10.5, 29.0], "elements": "Si Si O O Si O O Si O Si Si Si O O O O Si Si O O O O Si O O O O O Si O Si O O O O O Si O Si O Si O O O O O O O O O Si O Si Si Si Si O Si O O O O O Si Si O O O O O O Si O O O O O O Hf O O O O O Hf O O Hf O Hf O O Hf O O O Hf Hf O Hf Hf O O Hf O O O O Hf Hf O Hf Hf Hf O O O O Hf O O O O O O O Hf O Hf Hf O O Hf O O O O Hf Hf Hf O Hf O O O Ge O Ge O O O Ge O O Ge Ca O O Ge O O Ca Ge O O O", "tags": "1001111011100101110100101010010110101001110001111110100011100001001110101122122121122222211111211212222112122221212111122211111121222121212111221111111111111111111111", "positions_angstrom": [[5.918, 1.683, 12.204], [10.06, 7.42, 6.289], [2.42, 7.739, 7.428], [3.566, 7.976, 9.76], [10.039, 3.432, 10.618], [0.502, 3.526, 9.328], [6.334, 5.16, 10.302], [6.4, 3.985, 6.835], [5.924, 3.27, 11.961], [5.178, 4.464, 11.173], [8.493, 4.176, 15.928], [7.18, 6.887, 5.983], [9.618, 8.591, 7.341], [4.319, 1.363, 12.243], [2.889, 2.609, 8.352], [10.074, 10.065, 12.299], [9.451, 6.219, 11.176], [7.68, 4.667, 9.564], [6.654, 5.325, 5.893], [8.669, 6.626, 12.563], [2.307, 5.9, 5.632], [6.117, 7.909, 5.252], [4.924, 6.725, 13.197], [0.992, 3.598, 6.826], [4.073, 4.095, 10.053], [8.722, 7.001, 5.423], [9.848, 1.77, 13.893], [6.251, 1.048, 8.399], [8.091, 9.01, 7.706], [6.378, 6.647, 13.923], [3.432, 8.661, 8.278], [2.372, 1.193, 10.395], [10.059, 3.862, 16.266], [0.709, 1.144, 8.273], [8.457, 3.41, 10.231], [4.889, 4.062, 7.405], [7.977, 6.597, 14.045], [2.571, 5.163, 8.106], [4.986, 8.916, 5.877], [1.708, 1.134, 12.922], [1.66, 0.243, 9.265], [10.34, 2.043, 11.334], [0.806, 8.001, 5.385], [0.138, 6.085, 7.05], [6.625, 2.439, 6.254], [7.727, 9.99, 17.938], [6.8, 1.008, 11.008], [3.525, 9.617, 14.907], [10.261, 4.814, 11.513], [8.617, 5.946, 9.816], [4.265, 8.785, 10.982], [2.778, 10.134, 8.27], [10.495, 1.085, 12.637], [1.266, 2.675, 8.161], [3.678, 4.028, 8.472], [6.469, 0.862, 6.775], [5.002, 7.923, 12.114], [2.893, 0.752, 11.853], [6.848, 7.886, 16.628], [7.447, 4.266, 8.035], [7.717, 10.283, 6.718], [4.834, 8.659, 7.483], [3.55, 8.438, 5.191], [6.566, 0.09, 9.694], [1.484, 5.181, 6.88], [7.299, 7.582, 7.468], [4.568, 5.4, 12.341], [7.759, 9.576, 9.212], [8.553, 5.183, 14.631], [5.354, 0.035, 5.85], [5.295, 9.719, 10.169], [2.321, 7.546, 5.813], [1.723, 9.594, 18.544], [8.013, 4.452, 20.006], [3.616, 4.387, 23.758], [6.061, 7.881, 23.806], [7.719, 0.748, 20.166], [6.381, 6.13, 21.994], [7.498, 0.882, 22.274], [1.56, 7.733, 16.078], [3.66, 6.126, 21.798], [2.858, 7.852, 20.075], [2.233, 6.054, 18.252], [8.914, 9.629, 21.797], [7.498, 4.381, 22.28], [8.868, 7.882, 23.755], [3.615, 0.882, 23.749], [2.249, 7.879, 22.276], [6.056, 0.877, 23.799], [0.938, 4.484, 17.687], [4.958, 0.949, 20.096], [5.551, 6.437, 18.813], [8.947, 9.512, 19.501], [2.632, 3.1, 17.909], [8.862, 0.884, 23.75], [7.637, 2.843, 15.559], [1.033, 7.756, 18.186], [10.162, 6.129, 23.383], [0.212, 2.976, 18.81], [2.249, 4.381, 22.28], [4.914, 9.627, 23.377], [6.38, 2.632, 21.992], [1.134, 9.63, 21.996], [6.28, 4.277, 18.277], [5.163, 2.598, 18.101], [6.06, 4.376, 23.809], [7.768, 4.984, 17.131], [8.908, 2.635, 21.798], [4.912, 6.128, 23.385], [2.246, 0.881, 22.278], [3.659, 2.637, 21.799], [8.933, 6.317, 19.741], [7.501, 7.879, 22.279], [3.85, 2.668, 19.695], [1.13, 6.129, 21.989], [1.64, 1.043, 16.327], [10.254, 7.496, 10.711], [7.722, 7.837, 20.05], [8.963, 2.409, 19.666], [8.866, 4.387, 23.755], [3.662, 9.627, 21.793], [1.129, 2.63, 21.988], [2.377, 1.076, 20.13], [5.402, 9.256, 18.903], [2.492, 4.338, 20.216], [10.314, 7.904, 19.883], [1.372, 1.125, 18.282], [4.843, 4.842, 16.865], [10.161, 9.629, 23.385], [3.664, 5.944, 19.706], [0.811, 7.877, 23.805], [0.805, 0.881, 23.807], [4.911, 2.63, 23.384], [5.027, 4.33, 19.94], [0.809, 4.377, 23.806], [7.562, 2.484, 18.315], [3.618, 7.88, 23.748], [3.56, 9.806, 19.65], [10.16, 2.63, 23.382], [3.708, 0.726, 15.991], [9.671, 8.602, 17.505], [6.215, 0.824, 18.489], [6.385, 9.628, 21.986], [8.908, 6.132, 21.797], [5.848, 0.739, 16.305], [3.539, 3.846, 16.413], [10.191, 5.958, 18.218], [3.206, 8.029, 15.524], [6.518, 1.198, 13.607], [3.705, 2.578, 15.223], [1.303, 7.931, 12.857], [0.549, 8.778, 11.572], [0.932, 9.556, 10.028], [3.649, 0.528, 17.94], [7.202, 1.191, 15.201], [0.399, 6.816, 14.389], [8.32, 10.358, 15.349], [3.141, 9.653, 11.761], [8.286, 8.934, 16.398], [2.015, 4.584, 15.886], [4.01, 7.952, 17.088], [1.07, 2.626, 14.832], [5.606, 7.877, 17.819], [3.784, 6.862, 14.351], [10.096, 0.652, 19.203], [8.744, 7.746, 14.937]]}, "structure_after_r2SCAN": {"cell_angstrom": [10.5, 10.5, 29.0], "elements": "Si Si O O Si O O Si O Si Si Si O O O O Si Si O O O O Si O O O O O Si O Si O O O O O Si O Si O Si O O O O O O O O O Si O Si Si Si Si O Si O O O O O Si Si O O O O O O Si O O O O O O Hf O O O O O Hf O O Hf O Hf O O Hf O O O Hf Hf O Hf Hf O O Hf O O O O Hf Hf O Hf Hf Hf O O O O Hf O O O O O O O Hf O Hf Hf O O Hf O O O O Hf Hf Hf O Hf O O O Ge O Ge O O O Ge O O Ge Ca O O Ge O O Ca Ge O O O", "tags": "1001111011100101110100101010010110101001110001111110100011100001001110101122122121122222211111211212222112122221212111122211111121222121212111221111111111111111111111", "positions_angstrom": [[5.991, 1.663, 12.167], [10.06, 7.42, 6.289], [2.42, 7.739, 7.428], [3.583, 7.951, 9.743], [10.053, 3.353, 10.624], [0.525, 3.503, 9.35], [6.431, 5.193, 10.304], [6.4, 3.985, 6.835], [5.964, 3.239, 11.886], [5.26, 4.468, 11.128], [8.752, 4.191, 15.754], [7.18, 6.887, 5.983], [9.618, 8.591, 7.341], [4.4, 1.294, 12.248], [2.889, 2.609, 8.352], [10.144, 9.964, 12.326], [9.623, 6.159, 11.109], [7.755, 4.673, 9.544], [6.654, 5.325, 5.893], [8.812, 6.685, 12.427], [2.307, 5.9, 5.632], [6.117, 7.909, 5.252], [5.088, 6.732, 13.123], [0.992, 3.598, 6.826], [4.126, 4.123, 10.033], [8.722, 7.001, 5.423], [9.953, 1.734, 13.877], [6.251, 1.048, 8.399], [8.091, 9.01, 7.706], [6.556, 6.698, 13.808], [3.432, 8.661, 8.278], [2.447, 1.179, 10.374], [10.358, 3.995, 15.987], [0.709, 1.144, 8.273], [8.479, 3.386, 10.217], [4.889, 4.062, 7.405], [8.155, 6.601, 13.913], [2.571, 5.163, 8.106], [4.986, 8.916, 5.877], [1.765, 1.082, 12.864], [1.669, 0.248, 9.265], [10.336, 1.938, 11.306], [0.806, 8.001, 5.385], [0.138, 6.085, 7.05], [6.625, 2.439, 6.254], [8.029, 9.976, 17.75], [6.864, 0.967, 10.987], [3.728, 9.639, 14.75], [10.306, 4.71, 11.54], [8.764, 5.908, 9.761], [4.31, 8.762, 10.939], [2.778, 10.134, 8.27], [10.546, 0.995, 12.617], [1.266, 2.675, 8.161], [3.678, 4.028, 8.472], [6.469, 0.862, 6.775], [5.119, 7.916, 12.029], [2.969, 0.707, 11.818], [7.072, 7.88, 16.447], [7.447, 4.266, 8.035], [7.717, 10.283, 6.718], [4.834, 8.659, 7.483], [3.55, 8.438, 5.191], [6.581, 0.078, 9.671], [1.484, 5.181, 6.88], [7.299, 7.582, 7.468], [4.681, 5.393, 12.318], [7.772, 9.56, 9.213], [8.655, 5.134, 14.424], [5.354, 0.035, 5.85], [5.28, 9.743, 10.119], [2.321, 7.546, 5.813], [1.968, 9.591, 18.358], [8.283, 4.439, 19.823], [3.887, 4.374, 23.547], [6.332, 7.868, 23.594], [8.003, 0.737, 19.968], [6.652, 6.116, 21.782], [7.769, 0.869, 22.062], [1.762, 7.733, 15.983], [3.931, 6.113, 21.586], [3.074, 7.824, 19.844], [2.58, 6.013, 18.019], [9.186, 9.616, 21.586], [7.769, 4.368, 22.068], [9.14, 7.869, 23.543], [3.886, 0.869, 23.538], [2.52, 7.866, 22.064], [6.327, 0.864, 23.587], [1.259, 4.469, 17.466], [5.221, 0.92, 19.905], [5.797, 6.427, 18.605], [9.243, 9.481, 19.316], [2.966, 3.131, 17.68], [9.133, 0.871, 23.539], [7.909, 2.821, 15.502], [1.358, 7.707, 18.093], [10.434, 6.116, 23.171], [0.486, 2.944, 18.53], [2.52, 4.368, 22.068], [5.185, 9.614, 23.166], [6.651, 2.619, 21.78], [1.406, 9.617, 21.784], [6.567, 4.237, 18.07], [5.467, 2.555, 17.919], [6.331, 4.364, 23.598], [8.109, 5.0, 17.011], [9.179, 2.622, 21.586], [5.183, 6.115, 23.174], [2.517, 0.868, 22.067], [3.93, 2.624, 21.588], [9.183, 6.302, 19.514], [7.772, 7.866, 22.068], [4.131, 2.638, 19.481], [1.401, 6.116, 21.777], [1.928, 1.096, 16.118], [10.593, 7.329, 10.672], [7.982, 7.829, 19.852], [9.267, 2.389, 19.463], [9.138, 4.374, 23.544], [3.933, 9.614, 21.582], [1.4, 2.617, 21.777], [2.641, 1.074, 19.924], [5.674, 9.255, 18.726], [2.758, 4.316, 20.002], [10.585, 7.877, 19.748], [1.641, 1.103, 18.063], [5.193, 4.794, 16.616], [10.432, 9.616, 23.173], [3.948, 5.913, 19.505], [1.082, 7.864, 23.594], [1.076, 0.868, 23.596], [5.182, 2.617, 23.173], [5.304, 4.308, 19.72], [1.08, 4.364, 23.594], [7.867, 2.468, 18.135], [3.889, 7.867, 23.536], [3.819, 9.796, 19.43], [10.431, 2.617, 23.171], [4.013, 0.751, 15.808], [9.896, 8.495, 17.406], [6.526, 0.801, 18.327], [6.656, 9.615, 21.774], [9.179, 6.119, 21.586], [6.144, 0.708, 16.169], [3.841, 3.863, 16.164], [10.553, 5.913, 18.11], [3.381, 8.071, 15.399], [6.663, 1.234, 13.553], [4.013, 2.577, 14.998], [1.425, 7.912, 12.897], [0.668, 8.709, 11.582], [0.943, 9.58, 10.059], [3.876, 0.545, 17.75], [7.514, 1.17, 15.062], [0.624, 6.651, 14.37], [8.566, 10.281, 15.158], [3.183, 9.604, 11.741], [8.548, 8.883, 16.252], [2.311, 4.592, 15.645], [4.22, 8.039, 16.955], [1.298, 2.63, 14.618], [5.838, 7.879, 17.63], [3.972, 6.864, 14.293], [10.372, 0.638, 19.018], [8.991, 7.664, 14.846]]}, "run_times": ["melt and quench of 2 cells with the learned potential PET-MAD, 64 runs (166 atoms): 2,285 to 4,811 s each on 4 vCPUs (AMD EPYC, Intel Xeon).", "r²SCAN relaxation, 128 runs (166 atoms): 95 to 694 s each on 16 vCPUs (AMD EPYC, Intel Xeon).", "HSE06 single point, 4 runs (166 atoms): 393 to 558 s each on 16 vCPUs (AMD EPYC)."]}